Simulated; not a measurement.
{"formula": "Sr2CaAlO4F", "space_group": "Fmmm", "property": "lattice thermal conductivity", "of": {"temperature_K": 600}, "method": {"name": "the phonons' Boltzmann equation with three-phonon, four-phonon and isotope scattering, and wave-like tunnelling between branches, on forces from r²SCAN", "program": "The DFT code, phono3py 4.13 and FourPhonon 1.3, with our own scripts for the force constants", "known_error": "In our tests near 300 K, some in PBEsol, crystals that were too anharmonic for this method or had imaginary modes came out at 0.3 to 4 times the measured value."}, "notes": ["Sr and Ca are ordered here on sites with like surroundings, over which a real sample may mix them at random. The conductivity is the ordered model's. Scattering by disorder is left out, so the disordered alloy's may be several times lower, above all where it mixes unlike masses.", "An element's sites are numbered in the order in which the structure lists them.", "Wavevectors q are in the reciprocal axes of the conventional cell.", "The remaining notes are on the crystal's structure and ground state.", "The gap in r²SCAN is typically 20 to 30% too narrow, by our tests."], "caution": "Some of these results are doubtful; see the notes after them.", "values": {"conductivity_W_per_m_K": null}, "structure": {"cell": {"a": 9.25, "b": 9.504, "c": 10.973}, "sites": [["Sr", "8f", 0.25, 0.25, 0.25], ["Sr", "8h", 0, 0.1674, 0], ["Ca", "8g", 0.3316, 0, 0], ["Al", "8i", 0, 0, 0.2496], ["O", "16m", 0, 0.1404, 0.3543], ["O", "16n", 0.1475, 0, 0.1455], ["F", "8e", 0.25, 0.25, 0]], "relaxed_in": "r²SCAN", "starting_structure": "a calculated one from the Materials Project"}, "ground_state": {"method": "r²SCAN", "program": "dft", "energy_above_hull_meV_per_atom": 15, "magnetic_order": "none"}, "notes_on_the_results": {"notes": ["The conductivity isn't settled, since at 600 K the calculated widths of its phonons are on average 9.9% of their frequencies, and we trust this perturbation theory only up to 8%. Without four-phonon scattering, whose calculated rates are unsure once they are so high, the mean width would be 5.2%. The fitted force constants give no imaginary phonon.", "The solution itself came to 1.52 W/(m K), as a mean over directions. That and the figures below may be far off, and count as no values. In our tests, crystals that were too anharmonic mostly came out at 0.4 to 0.9 times their measured conductivities, but CuI at 4 times. The force constants were fitted to the forces in 78 randomly displaced supercells, with Born charges found by perturbation theory with r²SCAN.", "By direction, the solution came to 1.50 W/(m K) along a, 1.50 along b and 1.55 along c.", "The heat capacity is 2.90 MJ/(m³ K). In displacements as large as classical thermal motion's, the cubic forces are 22% of the harmonic ones. The strongest bonds set that figure, which says little of a loosely held atom. Over all the modes, most of which carry little heat, the phonons' widths are on average 9.9% of their frequencies, and would be 5.2% without four-phonon scattering. Four-phonon collisions make 27% of the scattering of those that carry the heat.", "Half of the heat is carried by phonons below 75 cm⁻¹, and nine tenths below 422, in a spectrum that reaches 839 and whose widest gap runs from 509 to 662. Half is carried by free paths of over 2.2 nm, in modes that hold 1.1% of the heat capacity. Half is carried by phonons that are faster than 2.9 km/s, and half by those that live longer than 0.90 ps. These medians follow whichever modes still carry the heat, so more scattering can raise them.", "By frequency, in steps of 100 cm⁻¹ from zero, the shares of the heat are 57, 13, 10, 8, 6, 0 and 1%, with 5% above 700. By branch, counted from the lowest at each wavevector, the first 6 carry 19, 20, 18, 0, 1 and 1%, and the other 48 together 42%.", "These are the 8 modes with the largest shares of the heat on this mesh of 500 wavevectors, each with its number of equivalent wavevectors, its frequency, speed and lifetime, and their joint share: branch 3 at q = (0, 0, 1/5), ×2, 42 cm⁻¹, 6.8 km/s, 7.4 ps, 4.6%; branch 3 at q = (0, 1/5, 0), ×2, 43 cm⁻¹, 6.0 km/s, 4.4 ps, 2.7%; branch 2 at q = (0, 0, 1/5), ×2, 26 cm⁻¹, 4.1 km/s, 9.2 ps, 2.1%; branch 2 at q = (1/5, 0, 1/5), ×4, 38 cm⁻¹, 3.8 km/s, 5.0 ps, 2.0%; branch 3 at q = (1/5, 0, 0), ×2, 47 cm⁻¹, 6.2 km/s, 3.0 ps, 2.0%; branch 2 at q = (0, 1/5, 0), ×2, 30 cm⁻¹, 4.1 km/s, 6.7 ps, 1.9%; branch 2 at q = (1/5, 1/5, 1/5), ×8, 46 cm⁻¹, 3.6 km/s, 2.9 ps, 1.9%; branch 3 at q = (1/5, 1/5, 0), ×4, 61 cm⁻¹, 5.6 km/s, 2.1 ps, 1.8%. The modes nearest Γ also stand for the longer waves that the mesh misses, so their shares, and those of the lowest frequencies, depend on the mesh. The four-phonon rates are sampled at random, so the lifetime and share of a mode that is scattered mostly that way can be far off.", "It would be 25% higher without four-phonon scattering, the same with one isotope of each element, and the same by relaxation times. Tunnelling between modes gives 48% of it, or 0.73 W/(m K), which is left out of the shares of the heat above. Our own correction for the longest sound waves, which phono3py's mesh samples poorly, gives 7% of the conductivity. In grains of 100 nm, whose walls scatter every phonon, it is 1.45 W/(m K), or 95% as much. That includes 0.73 W/(m K) of tunnelling, which was calculated again with the walls' scattering added to the modes' widths. Of the heat in those grains, tunnelling aside, half is carried below 85 cm⁻¹ and nine tenths below 433, and the lowest three branches carry 52%. Tunnelling isn't calculated again for the mean values without four-phonon scattering and with one isotope of each element, but is held at 0.73 W/(m K).", "By the fitted force constants, the lowest optical mode at Γ is 88 cm⁻¹, moving the atoms mostly along b, with 92% of its kinetic energy on Sr (92% on Sr1); and the lowest mode of the waves that double the cell, at the zone-boundary point q = (0, 0, 1), is 62 cm⁻¹, with 60% of its kinetic energy on O (59% on O1) and 36% on Sr (36% on Sr1). A mode can be low because its atoms are heavy, so these shares needn't show which atom is held most loosely.", "At 600 K its phonons are strongly damped. Heat then also shifts their frequencies, which is left out, and can change the value by a third or more.", "A separate calculation of its harmonic spectrum, by frozen waves, found no imaginary mode at its own wavevectors."]}, "run_times": {"this_property": ["Drawing of randomly displaced supercells: 2 s on 4 vCPUs (Intel Xeon).", "r²SCAN single point, 40 runs: from 8 s (72 atoms, 4 k-points) to 23 s (90 atoms, 9 k-points) on 16 vCPUs (AMD EPYC), summing to 8.4 min.", "r²SCAN single point, 42 runs: from 14 s (54 atoms, 4 k-points) to 25 s (90 atoms, 2 k-points) on 4 vCPUs (AMD EPYC), summing to 13 min.", "r²SCAN DFPT permittivity and Born charges with their ground state (18 atoms, 4×4×4 k-mesh, further k-points of its own for the field's response): 15 s on 16 vCPUs (AMD EPYC).", "phono3py and FourPhonon, phonon Boltzmann transport with three-phonon scattering and randomly sampled four-phonon processes, after a fit of force constants to given forces (18 atoms, 500 three-phonon q-points): 4.3 min on 16 vCPUs (AMD EPYC).", "Together these used 4.3 vCPU-hours."]}}